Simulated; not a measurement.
{"formula": "YbMn2SbO6", "space_group": "P2_1/c", "property": "magnetic ordering temperature, exchange couplings and magnons", "method": {"name": "r²SCAN linear response, with a classical Monte Carlo", "program": "The DFT code and UppASD 6.0.2", "known_error": "On insulators it came within a fifth of the measured ordering temperature for 10 of 16 in our first test, but within a quarter for only 3 of 11 in a second, where it gave 0.5 to 5 times the measured one."}, "notes": ["The spins are turned slightly, with all the electrons free to relax, and the energy is mapped on E = −Σ J e·e over pairs of unit vectors, so a positive J favours parallel spins.", "The response is on a k-mesh of 108 points, with 212 empty bands and a smearing of 0.05 eV.", "The response leaves out the U with which the crystal was relaxed.", "The Curie–Weiss temperature is much rougher than an ordering temperature, and can have the wrong sign where couplings compete.", "For Cr, Mn, Fe and Ni, r²SCAN's couplings are about 1.1 to 1.7 times too strong (judging by Alaei et al., arXiv:2504.15764). Classical spins order too low, which partly hides that in the temperature.", "The remaining notes are on the crystal's structure and ground state.", "r²SCAN binds trivalent Yb too weakly, by about 0.6 eV for each Yb atom beyond its usual error, and divalent YbCl₂ by 0.4, in our tests against measurement. It also puts Yb's filled 4f levels too high, which narrows the gap of a compound of divalent Yb or closes it.", "Beside the open 4f shell of trivalent Ce, Eu or Yb, the gap in r²SCAN+U usually opens at the 4f levels, and was 4 to 8 times too narrow in our tests on five oxides.", "r²SCAN+U can choose the wrong magnetic order, or give one to a crystal that really has none."], "caution": "Some of these results are doubtful; see the notes after them.", "values": {"neel_temperature_K": null}, "structure": {"cell": {"a": 5.42, "b": 5.554, "c": 9.58, "beta": 124.31}, "sites": [["Yb", "2a", 0, 0, 0], ["Mn", "4e", 0.2439, 0.0383, 0.7419], ["Sb", "2d", 0.5, 0, 0.5], ["O", "4e", 0.1411, 0.0831, 0.2676], ["O", "4e", 0.247, 0.667, 0.0563], ["O", "4e", 0.4208, 0.1977, 0.08]], "relaxed_in": "r²SCAN+U (U = 1.7 eV on Mn)", "starting_structure": "a calculated one from the Open Quantum Materials Database"}, "ground_state": {"method": "r²SCAN+U", "program": "dft", "energy_above_hull_meV_per_atom": 40, "magnetic_order": "antiferromagnetic"}, "notes_on_the_results": {"notes": ["Because of the f moments of Yb, none of the figures below is given as a value.", "In this calculation it is an insulator, with a gap of 0.38 eV. That is judged on a k-mesh, between whose points so narrow a gap may close. Its spins are Yb 0.93 and Mn 4.93 μB, with what they induce around them. Spin–orbit coupling is left out, and the functional describes the f moments of Yb badly, so what follows may be far from the truth.", "The chief couplings in meV, each with the first atom's number of such neighbours and how their spins lie: Yb–Mn −1.90 (2 at 3.20 Å, opposed), −1.84 (2 at 3.40 Å, parallel), +0.14 (2 at 3.40 Å, parallel), −7.13 (2 at 3.55 Å, opposed); Mn–Mn +0.32 (1 at 3.85 Å, parallel), −2.73 (2 at 3.87 Å, opposed), −6.14 (2 at 3.90 Å, opposed), −1.61 (4 at 5.34 Å, opposed). They are chosen by strength, number and nearness, and the strongest left out is Mn–Mn −1.16 (1 at 4.11 Å, parallel).", "All of one atom's couplings add up to: Yb +14.8, Mn +29.2 meV. In such a sum each counts as positive where it favours this order. The model fades them out between 7 and 14 Å, and each sum is of the faded ones, though the chief couplings are given whole. In the model, parallel spins lie 29 meV per spin above this order, with the structure held.", "In the model this order is stable against every small turn, so no spiral, canting or other order lies lower.", "In a classical Monte Carlo (UppASD) it orders at 70 K, against 101 K in mean field. The Curie–Weiss temperature is −119 K for these classical spins.", "Magnons, by UppASD's linear spin-wave theory without anisotropy: their band is 32 meV wide, and long waves travel at 4.9 km/s in the fastest direction and 3.0 in the slowest.", "In our tests this response put near neighbours' couplings up to about 4 meV too far in favour of the order that it started from. With couplings as weak as these, that can decide whether the order is stable, and raise its temperature and its magnons' energies and speeds.", "With the same couplings, quantum spins that all had one S would have mean-field and Curie–Weiss temperatures (S + 1)/S times as large as these classical ones. But the model's moments differ in size, and if the real spins do too, no such factor holds."]}, "run_times": {"this_property": ["r²SCAN single point (20 atoms, 75 k-points, spin-polarised, light settings): 81 s on 16 vCPUs (Intel Xeon).", "r²SCAN single point with exchange couplings (20 atoms, 108 k-points, spin-polarised): 16 min on 16 vCPUs (AMD EPYC).", "UppASD, classical Heisenberg Monte Carlo temperature scan with the model's ground state and spin waves (6 spins and 830 couplings per cell, supercells of some thousands of spins): 33 s on 16 vCPUs (AMD EPYC).", "Together these used 4.9 vCPU-hours."]}}